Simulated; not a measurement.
{"formula": "AgAu5Si", "space_group": "P4/mmm", "property": "electric field gradients and quadrupole couplings", "method": {"name": "r²SCAN", "program": "dft", "known_error": "In our tests on 74 crystals, 83 quadrupole couplings of various elements lay typically 10% from the measured ones, and within 25% four times in five, though small ones can be far off."}, "notes": ["Spin–orbit coupling is left out, which can move the gradients at and beside Au. In our tests it moved some heavy elements' by next to nothing, and Bi's in Bi₂Se₃ by over half."], "caution": "Some of these results are doubtful; see the notes after them.", "structure": {"cell": {"a": 4.181, "c": 7.03}, "sites": [["Ag", "1a", 0, 0, 0], ["Au", "1c", 0.5, 0.5, 0], ["Au", "4i", 0, 0.5, 0.2918], ["Si", "1d", 0.5, 0.5, 0.5]], "relaxed_in": "r²SCAN", "starting_structure": "a calculated one from the Open Quantum Materials Database"}, "values": {"sites": null}, "ground_state": {"method": "r²SCAN", "program": "dft", "energy_above_hull_meV_per_atom": 6, "magnetic_order": "none"}, "notes_on_the_results": {"notes": ["The gradients are for atoms at rest. Vzz is the tensor's principal value of largest size, in 10²¹ V/m², and η its asymmetry. C_Q is the size of eQVzz/h, for ¹⁹⁷Au, which has spin 3/2 and Q = +547 mb (Stone, IAEA, INDC(NDS)-0833, 2021). A site's number counts its element's sites in the structure's order. None is given as a value, since a gradient at Au didn't settle.", "The gradient at Au1 didn't settle, since its Vzz of about +0.39 changes by 0.29 on a coarser mesh of k-points.", "At Au2, Vzz = +6.81 at right angles to c and η = 0.26, so ¹⁹⁷Au has C_Q = 90.0 MHz and its NQR line at 45.5 MHz.", "By Löwdin's projections, Au2's d orbitals hold 9.69 electrons, and dxy + dx²−y² − (dxz + dyz)/2 − dz² is −0.10, with z along the axis of Vzz. These counts move charge from anions to cations, so they compare only between sites with like neighbours, and to about 0.03 electron. A positive imbalance makes Vzz more positive, but uneven p orbitals, which aren't counted, often outweigh it.", "Vzz at other sites: Ag +1.25, Si +1.56.", "At another element's site that isn't called unsure, a coarser mesh of k-points may change the gradient by up to a quarter, or by 0.04 × 10²¹ V/m² where it is small."]}, "run_times": {"this_property": ["r²SCAN single point with electric field gradients (7 atoms, 3,136 k-points, 800 eV cutoff): 24 s on 16 vCPUs (AMD EPYC).", "r²SCAN single point with electric field gradients (7 atoms, 1,452 k-points, 800 eV cutoff): 43 s on 4 vCPUs (AMD EPYC).", "r²SCAN single point (7 atoms, 720 k-points): 20 s on 4 vCPUs (AMD EPYC).", "Together these used 11 vCPU-minutes."]}}